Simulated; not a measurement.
{"formula": "Fr2TlAsCl6", "space_group": "Fm-3m", "property": "band gap", "method": {"name": "HSE06, without phonons or spin–orbit coupling, but for the values that name the coupling", "program": "dft", "known_error": "In our tests on ten halides of Tl or Pb, HSE06 without spin–orbit coupling missed the measured gap by 0.3 eV on average, either way."}, "notes": ["The change that spin–orbit coupling makes to the gap is from HSE06 made self-consistent with it.", "In our tests on five halides of Tl or Pb, HSE06's gap with the coupling was 0.4 to 1.0 eV narrower than the measured one.", "The remaining notes are on the crystal's structure and ground state.", "Nearly all the compounds of Fr from which the hull is built are copies of like elements' compounds, so a missing competing phase is likelier than usual."], "values": {"band_gap_eV": 1.91, "gap_type": "direct", "valence_top_at": "Γ", "conduction_bottom_at": "Γ", "least_direct_gap_eV": 1.91, "band_gap_with_spin_orbit_eV": 1.4, "least_direct_gap_with_spin_orbit_eV": 1.4}, "structure": {"cell": {"a": 10.913}, "sites": [["Fr", "8c", 0.25, 0.25, 0.25], ["Tl", "4a", 0, 0, 0], ["As", "4b", 0.5, 0.5, 0.5], ["Cl", "24e", 0.2716, 0, 0]], "relaxed_in": "r²SCAN+rVV10", "starting_structure": "a guess, made by putting other elements into another crystal's structure, with its cell estimated from like compounds, by learned potentials and a fit to DFT's volumes"}, "ground_state": {"method": "r²SCAN+rVV10", "program": "dft", "energy_above_hull_meV_per_atom": 20, "band_gap_eV": 1.53, "band_gap_with_spin_orbit_eV": 1.04, "magnetic_order": "none"}, "run_times": {"this_property": ["HSE06 single point with band energies (10 atoms, 3×3×3 k-mesh, bands at 1 k-point): 22 s on 16 vCPUs (Intel Xeon).", "HSE06 single point (10 atoms, 16 k-points): 8 s on 16 vCPUs (Intel Xeon).", "HSE06+SOC single point (10 atoms, 16 k-points): 1.7 min on 32 vCPUs (Intel Xeon).", "Together these used 63 vCPU-minutes."]}}